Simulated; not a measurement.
{"formula": "Na2CuF6", "space_group": "P2_1/c", "property": "magnetic ground state among collinear orders", "method": {"name": "r²SCAN", "program": "dft", "known_error": "On insulators without a U in our tests, it told rightly whether a magnet has a net moment or is an antiferromagnet in 124 of 135, missed measured ordered moments by 0.4 μB on average, and gave an order to 9 of 22 that really have none. Its competing phases and elements may have used any of our builds. Put on one zero, their energies agreed within 0.13 meV per atom in nine of ten, but about one magnetic run in fifty ended in another state."}, "notes": ["The moments are spins alone, and a site's is that within a sphere whose radius is about 0.4 of its atom's shortest bond.", "A label such as F2 counts that element's sites, in the structure's order."], "caution": "Some of these results are doubtful; see the notes after them.", "structure": {"cell": {"a": 5.473, "b": 5.721, "c": 8.551, "beta": 121.49}, "sites": [["Na", "4e", 0.307, 0.0834, 0.7643], ["Cu", "2a", 0, 0, 0], ["F", "4e", 0.0939, 0.0477, 0.2282], ["F", "4e", 0.2109, 0.7363, 0.0667], ["F", "4e", 0.3302, 0.1711, 0.0485]], "relaxed_in": "r²SCAN", "starting_structure": "a calculated one from the Alexandria database"}, "values": {"magnetic_order": "antiferromagnetic", "kind_of_order_is_decided_in_this_method": false, "net_moment_μB_per_formula_unit": 0.0, "site_moments_μB": {"Cu": [0.54, -0.54], "F2": [0.05, -0.05], "F3": [0.19, -0.19]}, "list_of_orders": [{"order": "spins opposed in all of the Cu–Cu pairs at 5.14 Å, all at 5.47 Å and all at 7.36 Å", "energy_meV_per_magnetic_atom": -0.6}, {"order": "spins opposed in half of the Cu–Cu pairs at 5.14 Å, all at 5.47 Å and all at 7.36 Å", "energy_meV_per_magnetic_atom": -0.5}, {"order": "the ground state's order (spins opposed in all of the Cu–Cu pairs at 5.14 Å, none at 5.47 Å and none at 7.36 Å)", "energy_meV_per_magnetic_atom": -0.5}, {"order": "spins opposed in half of the Cu–Cu pairs at 5.14 Å, all at 5.47 Å and none at 7.36 Å", "energy_meV_per_magnetic_atom": -0.5}, {"order": "parallel spins", "energy_meV_per_magnetic_atom": 0}]}, "ground_state": {"method": "r²SCAN", "program": "dft", "energy_above_hull_meV_per_atom": 11}, "notes_on_the_results": {"notes": ["By their coarse meshes of k-points, the list's energies can be several meV off.", "The lowest orders that were compared lie within 1 meV per magnetic atom of each other, so in this method the crystal would order only below about 10 K, if at all, unless other pairs of spins couple more strongly.", "Learned potentials relaxed some other structures of this formula and put them higher, and DFT didn't calculate them, so one may still be lower.", "The magnetic order is undecided, since the lowest states are too close to rank with confidence. One of them has a net moment of 1.0 μB per formula unit, and the values are for another. Spins are opposed in all of the Cu–Cu pairs at 5.14 Å and in none at 5.47 Å. The spins form alternating (001) layers, 3.6 Å apart.", "This is the lowest state found from 11 collinear starts. The list's distances and energies, per Cu, are from rougher runs with fewer k-points, on the structure relaxed from parallel spins. With the full k-points, and relaxed only where that promised a gain, this state lies 0.5 meV per Cu below parallel spins. Relaxing this order promised next to no gain, so its structure is the one to which the parallel start relaxed. The gap depends on the order: in r²SCAN and on the same k-points, another state, with a net moment of 1.0 μB per formula unit, has a gap that is 0.09 eV narrower. The list leaves out further states, from −0.5 up.", "Without a U, the gap in r²SCAN of a compound with moments on an open d shell can be several times too narrow."]}}